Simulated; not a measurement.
{"formula": "NdCo2Ge2", "space_group": "I4/mmm", "property": "magnetic moments under pressure", "method": {"name": "r²SCAN, from cells of slightly less and more volume with the shape and atoms relaxed, at 0 K", "program": "our DFT code", "known_error": "In our tests of r²SCAN on three strongly magnetic metals, the net moment's fall with pressure was within 12% of the measured one in two of them, but three times too small in YFe₂, and in 29 crystals whose d ln m/d ln V was 1 or more, another meta-GGA found no magnetic order in half, and typically differed by a factor of two in the rest; none of those tests used our PAW files with 4f in the core."}, "notes": ["The remaining notes are on the crystal's structure and ground state.", "Nd is calculated as trivalent, with its 4f electrons held in the core, so their moment and levels are left out. Its PAW file is pslibrary's, regenerated with an added f projector that was set by agreement with VASP.", "r²SCAN can give a metal moments that are too large, or that the real one lacks, and can choose the wrong order."], "caution": "The crystal's structure or ground state is in some doubt; see the notes after the results.", "structure": {"cell": {"a": 4.087, "c": 9.97}, "sites": [["Nd", "2a", 0, 0, 0], ["Co", "4d", 0, 0.5, 0.25], ["Ge", "4e", 0, 0, 0.3656]], "relaxed_in": "r²SCAN", "starting_structure": "a calculated one from the Materials Project"}, "values": {"log_moment_slope_with_log_volume": 2.54, "hydrostatic_bulk_modulus_GPa": 113}, "ground_state": {"method": "r²SCAN", "program": "our DFT code", "energy_above_hull_meV_per_atom": 0, "magnetic_order_without_4f_moments": "antiferromagnetic"}, "notes_on_the_results": {"notes": ["With 2% less and more volume (steps of 0.02 in ln V), and the shape and atoms relaxed, in the same magnetic order, the pressure changes by +2.37 and −2.15 GPa, which is a bulk modulus of 113 GPa. Each 1% of volume changes a by 0.33% and c by 0.34%.", "The integral of the spin density's size, which is 0.51 μB per atom, changes by −5.20% when squeezed and by +4.96% when stretched, so d ln m/d ln V is 2.54.", "The remaining notes are on the crystal's structure and ground state.", "In its magnetic order, a distortion strains the crystal by up to 1.1%, which is averaged out in the structure that is given."]}, "run_times": {"this_property": ["Our DFT code, r²SCAN relaxation in a fixed cell, 6 runs (10 atoms, 560 k-points, spin-polarised): from 19 s (1 step) to 2.2 min (3 steps) on 16 vCPUs, summing to 4.5 min."]}}